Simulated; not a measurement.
{"formula": "Cu2MgO4", "space_group": "Cmcm", "property": "refractive index and optical absorption", "method": {"name": "r²SCAN by independent particles, moved to HSE06's gap, without excitons, local fields, phonons or spin–orbit coupling", "program": "dft", "known_error": "We have no test on magnets, and in our tests on 54 other crystals with direct gaps over 1.2 eV, it missed the refractive index measured below the gap by 3% on average."}, "notes": ["HSE06 can hold up moments and open a false gap in a compound of more than divalent copper that is really a metal.", "The onsets share the error of HSE06's gap. In our tests on nine magnetic oxides of copper, HSE06's gap was always wider than the measured one, by 1.4 eV on average.", "The remaining notes are on the crystal's structure and ground state.", "r²SCAN can choose the wrong magnetic order, or give one to a crystal that really has none."], "caution": "Some of these results are doubtful; see the notes after them.", "structure": {"cell": {"a": 2.868, "b": 9.418, "c": 9.474}, "sites": [["Cu", "8f", 0, 0.3665, 0.0708], ["Mg", "4c", 0, 0.1084, 0.25], ["O", "4a", 0, 0, 0], ["O", "4c", 0, 0.46, 0.25], ["O", "8f", 0, 0.2742, 0.6141]], "relaxed_in": "r²SCAN", "starting_structure": "a calculated one from the Materials Project"}, "values": {"refractive_index_at_long_wavelengths": 3.36, "electronic_permittivity": 11.3, "refractive_index_at_589_nm": 5.54, "refractive_index_at_589_nm_by_polarisation": {"along a": 5.76, "along b": 6.29, "along c": 4.47}, "birefringence_at_long_wavelengths": 0.322, "birefringence_at_589_nm": 1.813, "abbe_number": null, "onset_of_direct_absorption_at_1_per_μm_eV": 1.96, "onset_above_band_gap_eV": 0.23, "onset_of_direct_absorption_at_10_per_μm_eV": 2.09, "direct_absorption_at_589_nm_per_μm": 13, "efficiency_of_an_ideal_solar_cell_0.5_μm_thick_by_direct_absorption_percent": 20.2}, "ground_state": {"method": "r²SCAN", "program": "dft", "energy_above_hull_meV_per_atom": 74, "magnetic_order": "antiferromagnetic"}, "notes_on_the_results": {"notes": ["Every transition is moved up by 1.37 eV, which makes the least direct gap 1.94 eV, as in HSE06. The band gap in HSE06 is 1.72 eV, and without phonons nothing is absorbed between the two.", "The transition across r²SCAN's least direct gap is weak: its Kane energy 2|p|²/m is 0.02 eV, as a mean over polarisations (0.02 along a, 0.00 along b and 0.03 along c). No transition at that point up to 3.0 eV higher has a mean Kane energy of 1 eV.", "Some polarisation reaches 1 per μm at 1.94 eV, and at 2.07 eV all of them do, a spread of 0.14 eV. By axis, it is first reached at 2.07 eV along a, 2.02 eV along b and 1.94 eV along c.", "Up to 9 eV, the mean ε₂, smoothed by 0.1 eV, has peaks of 21 at 2.3 eV, 21 at 3.1 eV and 1.2 at 8.1 eV.", "Light of 589 nm lies above the direct gap, so the index there is the real part of a complex one, which we haven't tested and which can change fast with the wavelength. The mean index doesn't rise from 656 nm to 486, where it is 4.49 and 4.25, so it has no Abbe number.", "Sunlight (AM1.5G) offers 21.8 mA/cm² above the band gap of 1.72 eV, of which a film 500 nm thick on a mirror, with no reflection at its front, absorbs 15.5 by direct transitions. With only the radiative loss of a perfect absorber with that gap, a film's efficiency would be 20.2%. That is as uncertain as the absorption near the edge.", "The shift exceeds the gap that it corrects, so the strength of the absorption near the edge is uncertain. Where that absorption is strong, the index is uncertain too, even at long wavelengths. In a magnet one shift for all transitions is crude, and those within an ion's own shell, which colour many such crystals, are missing.", "The remaining notes are on the crystal's structure and ground state.", "Another structure of this formula, one from the Materials Project in space group I4_1/a, lies 63 meV per atom below the crystal.", "Without a U, the gap in r²SCAN of a compound with moments on an open d shell can be several times too narrow."]}, "run_times": {"this_property": ["HSE06 single point with band energies (28 atoms, 32 k-points, bands at 3 k-points, spin-polarised): 50 s on 16 vCPUs (AMD EPYC).", "r²SCAN single point with independent-particle optics (28 atoms, 162 k-points, 209 bands, k·p interpolation between the k-points, spin-polarised): 82 s on 16 vCPUs (Intel Xeon).", "r²SCAN single point with independent-particle optics (28 atoms, 162 k-points, 1 k-point for the optics, 34 empty bands, spin-polarised): 29 s on 16 vCPUs (AMD EPYC).", "Together these used 43 vCPU-minutes."]}}